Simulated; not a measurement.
{"formula": "La2Pd4GeSb3", "space_group": "P-4m2", "property": "relaxed structure and formation energy", "method": {"name": "r²SCAN", "program": "dft", "known_error": "On compounds other than oxides and halides in our tests, it missed measured formation enthalpies by 0.06 eV per atom and volumes by 1.6% on average. Its competing phases and elements may have used any of our builds. Put on one zero, their energies agreed within 0.13 meV per atom in nine of ten, but about one magnetic run in fifty ended in another state."}, "notes": ["A learned potential took the relaxation's first steps, and DFT finished it. No distortion of lower symmetry was looked for, except any that an order of spins or orbitals brings, so the crystal may be unstable against one.", "The values with spin–orbit coupling rest on a further run, with no atom moved. All the others leave it out.", "The hull is built from a list of measured and predicted phases of these elements, in the same method. Most of those were relaxed by a learned potential and then loosely by DFT, which in a few left the potential's cell as it was.", "In our tests the cohesive energies of 22 transition metals missed by 0.4 eV per atom on average, and a compound carries its elements' errors in proportion.", "The states at the Fermi level are averaged over about 0.1 eV.", "A label such as Pd1 counts that element's sites, in the structure's order.", "Our list of phases has no other structure of this formula, so none was compared."], "values": {"formation_energy_eV_per_atom": -0.949, "energy_above_hull_meV_per_atom": 6, "cohesive_energy_eV_per_atom": 4.53, "band_gap_eV": 0.0, "states_at_fermi_level_per_eV_per_atom": 0.41, "unenhanced_sommerfeld_coefficient_mJ_per_K2_per_mol_of_atoms": 0.97, "density_g_per_cm3": 8.59, "volume_Å3_per_atom": 22.07, "magnetic_order": "none", "formation_energy_with_spin_orbit_eV_per_atom": -0.945, "band_gap_with_spin_orbit_eV": 0.0, "states_at_fermi_level_with_spin_orbit_per_eV_per_atom": 0.41, "dimensions_of_bonding": 3, "is_polar": false, "nearest_neighbours_Å": {"Pd–Ge": 2.61, "Pd–Sb": 2.61, "La–Sb": 3.47}, "neighbours": {"La": "6 Sb (4 at 3.47 and 2 at 3.48 Å), 2 Ge at 3.48 Å and 8 Pd (4 at 3.50 and 4 at 3.52 Å) [1 more Sb at 4.05 Å]", "Pd1 and Pd2": "4 Sb at 2.68 Å, 4 Pd at 3.24 Å and 4 La at 3.50 Å", "Pd3": "2 Ge at 2.61 Å, 3 Sb at 2.61 Å and 4 La at 3.52 Å", "Ge": "4 Pd at 2.61 Å, 4 Sb at 3.24 Å and 4 La at 3.48 Å", "Sb1": "4 Pd at 2.61 Å, 4 Ge at 3.24 Å and 4 La at 3.48 Å", "Sb2": "5 Pd (1 at 2.61 and 4 at 2.68 Å) and 4 La at 3.47 Å [1 more La at 4.05 Å]"}, "lowest_mixture_of_other_formulas": [{"formula": "LaPd2Sb2", "space_group": "P4/nmm", "share_of_atoms": 0.5, "formation_energy_eV_per_atom": -0.955, "structure_is_from": "the Materials Project"}, {"formula": "LaPd2GeSb", "space_group": "P4/nmm", "share_of_atoms": 0.5, "formation_energy_eV_per_atom": -0.956, "structure_is_from": "OQMD"}], "energy_above_that_mixture_meV_per_atom": 6}, "structure": {"cell": {"a": 4.577, "c": 10.533}, "sites": [["La", "2g", 0, 0.5, 0.251], ["Pd", "1a", 0, 0, 0], ["Pd", "1b", 0.5, 0.5, 0], ["Pd", "2g", 0, 0.5, 0.6188], ["Ge", "1c", 0.5, 0.5, 0.5], ["Sb", "1d", 0, 0, 0.5], ["Sb", "2g", 0, 0.5, 0.8669]], "relaxed_in": "r²SCAN", "before_relaxation": {"source": "a calculated one from the Alexandria database", "space_group": "P-4m2", "cell": {"a": 4.596, "c": 10.592}, "sites": [["La", "2g", 0, 0.5, 0.2505], ["Pd", "1a", 0, 0, 0], ["Pd", "1b", 0.5, 0.5, 0], ["Pd", "2g", 0, 0.5, 0.62], ["Ge", "1c", 0.5, 0.5, 0.5], ["Sb", "1d", 0, 0, 0.5], ["Sb", "2g", 0, 0.5, 0.8666]]}}, "notes_on_the_results": {"notes": ["The formation energy is relative to double hcp La, fcc Pd (ferromagnetic in r²SCAN, unlike the real metal; the moments lower that metal by about 10 meV per Pd atom), diamond Ge and rhombohedral Sb.", "No lower state came from starting with parallel spins."]}, "run_times": {"relaxation_and_ground_state": ["The learned potential PET-MAD, first guess at the structure, which DFT may not use (10 atoms): 16 s on 4 vCPUs (AMD EPYC).", "r²SCAN single point, 5 runs (10 atoms): from 10 s (144 k-points, light settings) to 26 s (384 k-points) on 4 vCPUs (AMD EPYC), summing to 88 s.", "r²SCAN relaxation (10 atoms, 192 k-points, 5 steps): 12 s on 16 vCPUs (AMD EPYC).", "r²SCAN single point with band energies (10 atoms, 196 k-points, bands at 121 k-points): 14 s on 16 vCPUs (AMD EPYC).", "r²SCAN single point with density of states (10 atoms, 147 k-points, 1,176-point k-mesh for the density of states): 14 s on 16 vCPUs (AMD EPYC).", "r²SCAN+SOC single point with density of states (10 atoms, 147 k-points, 1,176-point k-mesh for the density of states): 31 s on 16 vCPUs (AMD EPYC).", "Together these used 26 vCPU-minutes."]}}